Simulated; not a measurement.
{"formula": "Pr2Zr2O7", "space_group": "Fd-3m", "property": "band gap under pressure", "method": {"name": "r²SCAN, from cells of slightly less and more volume with the shape and atoms relaxed, at 0 K", "program": "our DFT code", "known_error": "In our tests of r²SCAN on nine mostly stiff crystals without moments, the gap's dE/d ln V was on average 1.0 eV from the measured one and its dE/dP 7 meV per GPa, though a soft crystal's error per GPa can be many times that; none of those tests used our PAW files with 4f in the core."}, "notes": ["With 4f held in the core, the band edges are those of the other electrons, and the real crystal may have a 4f level between them.", "The remaining notes are on the crystal's structure and ground state.", "Pr is calculated as trivalent, with its 4f electrons held in the core, so their moment and levels are left out. Its PAW file is pslibrary's, regenerated with an added f projector that was set by agreement with VASP.", "Pr's filled 4f level can really lie above the anions' bands, and narrow the gap greatly.", "The gap in r²SCAN is usually too narrow, unless a real 4f level lies inside it."], "caution": "Some of these results are doubtful; see the notes after them.", "structure": {"origin_choice": 2, "cell": {"a": 10.764}, "sites": [["Pr", "16c", 0, 0, 0], ["Zr", "16d", 0.5, 0.5, 0.5], ["O", "8a", 0.125, 0.125, 0.125], ["O", "48f", 0.4171, 0.125, 0.125]], "relaxed_in": "r²SCAN", "starting_structure": "a calculated one from the Materials Project"}, "values": {"gap_slope_with_pressure_meV_per_GPa": -1.1, "gap_slope_with_log_volume_eV": 0.19, "least_direct_gap_slope_with_log_volume_eV": 0.63, "hydrostatic_bulk_modulus_GPa": 174}, "ground_state": {"method": "r²SCAN", "program": "our DFT code", "energy_above_hull_meV_per_atom": 0, "band_gap_eV": 4.26, "magnetic_order_without_4f_moments": "none"}, "notes_on_the_results": {"notes": ["With 2% less and more volume (steps of 0.02 in ln V), and the shape and atoms relaxed, the pressure changes by +3.63 and −3.34 GPa, which is a bulk modulus of 174 GPa.", "The r²SCAN gap changes by −6 meV when squeezed and by +1 meV when stretched, so dE/d ln V is 0.19 eV and dE/dP is −1.1 meV per GPa. The two sides differ, so that slope is rough.", "The least direct gap changes by −15 meV when squeezed and by +10 meV when stretched, so its dE/d ln V is 0.63 eV and its dE/dP is −3.6 meV per GPa.", "A slope of under 1 eV in the volume is within the method's error, so even its sign is unsure."]}, "run_times": {"this_property": ["Our DFT code, r²SCAN relaxation in a fixed cell, 3 runs (22 atoms, 5×5×5 k-mesh): from 7 s (2 steps) to 10 s (3 steps) on 16 vCPUs (AMD EPYC), summing to 27 s.", "Our DFT code, r²SCAN single point with band energies, 3 runs (22 atoms, 3×3×3 k-mesh): from 8 s (bands at 9 k-points) to 9 s (bands at 8 k-points) on 4 vCPUs (AMD EPYC), summing to 26 s.", "Together these used 8.9 vCPU-minutes."]}}